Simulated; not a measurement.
{"formula": "MgPdAg2", "space_group": "P4/mmm", "property": "plasma frequency and Fermi velocity", "method": {"name": "r²SCAN", "program": "The DFT code and BoltzTraP2 26.3.1", "known_error": "In our tests on 28 metals, its plasma frequencies missed the measured ones by 13% in the median and were mostly too high, most of all in the magnets Fe and FeSn, at 1.7 and 2.6 times the measured."}, "notes": ["BoltzTraP2 interpolated the bands from 715 irreducible k-points. The sums over the Fermi surface are at 300 K, without spin–orbit coupling. The plasma frequency is Drude's, unscreened. All electrons are taken to have one mean free path λ, which isn't calculated. Correlations that make electrons heavier are left out."], "structure": {"cell": {"a": 3.976, "c": 4.158}, "sites": [["Mg", "1a", 0, 0, 0], ["Pd", "1c", 0.5, 0.5, 0], ["Ag", "2e", 0, 0.5, 0.5]], "relaxed_in": "r²SCAN", "starting_structure": "a calculated one from the Alexandria database"}, "values": {"plasma_frequency_eV": 6.3, "rms_fermi_velocity_1e5_m_per_s": 10.5, "resistivity_times_mean_free_path_1e-16_ohm_m2": 14.2, "lowest_plasma_frequency_eV": 5.13, "highest_plasma_frequency_eV": 6.81, "resistivity_times_mean_free_path_along_best_axis_1e-16_ohm_m2": 12.7, "resistivity_times_mean_free_path_along_worst_axis_1e-16_ohm_m2": 18.8}, "ground_state": {"method": "r²SCAN", "program": "dft", "energy_above_hull_meV_per_atom": 41, "magnetic_order": "none"}, "notes_on_the_results": {"notes": ["The plasma frequency is 6.81 eV in the ab plane and 5.13 along c, with a root mean square of 6.30. On their own k-mesh, these sums have 0.23 states per eV and atom at the Fermi level.", "The resistivity times λ is 12.7 × 10⁻¹⁶ Ω m² in the ab plane and 18.8 along c, with a harmonic mean of 14.2."]}, "run_times": {"this_property": ["r²SCAN single point with band energies, 5 runs (4 atoms, 686 k-points): from 10 s (bands at 120 k-points) to 16 s (bands at 715 k-points) on 4 vCPUs (AMD EPYC), summing to 68 s.", "BoltzTraP2, band interpolation and Boltzmann transport, 3 runs (4 atoms, 3 bands): from 8 s (120 irreducible k-points) to 10 s (715 irreducible k-points) on 4 vCPUs (AMD EPYC), summing to 27 s.", "Together these used 6.3 vCPU-minutes."]}}